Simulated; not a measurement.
{"formula": "CsNbB2O6", "space_group": "Pmn2_1", "property": "band gap", "method": {"name": "HSE06, without phonons or spin–orbit coupling, but for the values that name the coupling", "program": "dft"}, "notes": ["Coordinates of k are in the reciprocal axes of the conventional cell."], "structure": {"cell": {"a": 7.579, "b": 3.996, "c": 9.766}, "sites": [["Cs", "2a", 0, 0.0305, 0], ["Nb", "2a", 0, 0.3859, 0.3897], ["B", "4b", 0.1632, 0.5111, 0.678], ["O", "2a", 0, 0.5346, 0.7439], ["O", "2a", 0, 0.937, 0.3889], ["O", "4b", 0.1765, 0.4408, 0.5429], ["O", "4b", 0.191, 0.4346, 0.2551]], "relaxed_in": "r²SCAN", "starting_structure": "a measured one from the Crystallography Open Database"}, "values": {"band_gap_eV": 4.82, "gap_type": "indirect", "valence_top_at": "zone-boundary point k = (0, 0.5, 0)", "conduction_bottom_at": "Γ", "least_direct_gap_eV": 5.08, "least_direct_gap_at": "Γ", "band_gap_with_spin_orbit_eV": 4.82}, "ground_state": {"method": "r²SCAN", "program": "dft", "energy_above_hull_meV_per_atom": 0, "band_gap_eV": 3.81, "magnetic_order": "none"}, "notes_on_the_results": {"notes": ["Spin–orbit coupling doesn't change the gap in r²SCAN on this structure, and so is taken not to change HSE06's."], "on_the_method": {"known_error": "In our tests on 35 oxides of early transition metals to which it gave over 4 eV, HSE06's gap was always wider than the measured one, mostly an edge of absorption, by 1.0 eV on average."}}, "run_times": {"this_property": ["HSE06 single point with band energies (20 atoms, 20 k-points, bands at 7 k-points): 26 s on 16 vCPUs (AMD EPYC).", "r²SCAN+SOC single point with band energies (20 atoms, 36 k-points, with a search for the band edges over many further k-points): 62 s on 16 vCPUs (AMD EPYC).", "Together these used 23 vCPU-minutes.", "Of these, the runs added for a study of the band edges with spin–orbit coupling (methods run: r²SCAN+SOC) used 17 vCPU-minutes.", "A calculation may also rest on runs that weren't added for it."]}}